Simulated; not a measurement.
{"what": "Modifying a surface, as before an etch: Cl replaced by F, on Ge(111), with one Cl on each top Ge atom", "coverage": "9 exchanges in the cell, which is 7.2 per nm², or 1 for each (1×1) cell of the unreconstructed face", "series": "The coverage changes, through 1, 3, 6 and 9 in the cell.", "method": "Plane-wave PAW DFT in our DFT code, with a smooth cutoff centred on 570 eV, a Γ-centred 3×3 mesh, a dipole correction, and Gaussian smearing of 0.02 eV, extrapolated to zero. Slabs and gases were relaxed in r²SCAN+rVV10. RPBE, rev-vdW-DF2 and HSE06 are single points on the r²SCAN+rVV10 structures and lattice, and of those only rev-vdW-DF2 has dispersion. The cell keeps the untreated lattice, so a modified layer can be strained. Energies have no zero-point, thermal or spin–orbit terms, and none is a barrier. Each slab's energy had a search for lower electronic states, spin-polarised ones included (a lighter one in HSE06). Each gas is the lowest of a few shapes, in each functional's own lowest spin, which needn't be the measured ground state.", "starting_surface": "Cl₉Ge₅₄H₉, over 124.7 Å². The slab was cut from the bulk crystal, with 3 bilayers and an H-capped back. The lowest bilayer and its H are held.", "search": "Basin hopping with short anneals, on the learned potentials PET-MAD-XS and PET-MAD-S (1.6), which have no spin, tried 19,275 structures, with the added atoms on the surface, in its bonds and beneath it. The lowest structures on like materials and from other starting surfaces were also tried here, first on a learned potential. The surface's own atoms could move, but none was added or lost beyond the exchange, which fixes only the net composition. A structure didn't count if a molecule had come off, if two like added atoms had bonded, if one lay among the held atoms, or if it stood over 6 Å above the starting top. DFT calculated 15 of them and relaxed 2, with PET-MAD-S choosing the optimiser's steps. The lowest in this cell needn't be the real surface's form, nor one that it can reach.", "known_errors": "This kind's check against measurements passed for structures, and missed for energies and levels. In r²SCAN+rVV10, 25 bond lengths of adatoms on metals, Si and Ge were off by a mean 1.3% (0.03 Å), and the commonest site was right in all 30 layers, though for I on Ni(100) the lowest structure was a rebuilt one, and not the measured overlayer. It overbound H, O, Cl and I on metals by a mean 12% of the bond to the free atom (0.41 eV in 14 cases, against a mark of 8%), and by 28% in the four with a halogen. On those 14, rev-vdW-DF2 erred by 12% and RPBE by 5%. They take the lowest calculated coverage, which can be below the measured one. In r²SCAN+rVV10, eight changes of a work function, ionisation energy or electron affinity were off by a mean 38% (0.51 eV, against a mark of 25%), and 11 of 12 measured signs were right. The largest error was 87% (2.6 eV), for O on diamond, where the search found a rebuilt layer that the real surface needn't have. No binding energy was checked on a semiconductor. Against nine measured enthalpies of reactions among main-group gases, the bare electronic energies were off by a mean 2% (0.16 eV) in r²SCAN+rVV10, 8% in RPBE, 5% in rev-vdW-DF2 and 2% in HSE06. Against four of tungsten's fluorides, which also lack spin–orbit coupling, r²SCAN+rVV10 overbound by a mean 7% (0.9 eV). Removal energies haven't been checked against measurements, and aren't etch rates. They can jump by several eV between coverages, with how well the hole heals. Of about 1,600 whose remaining atoms another calculation also reached, a fifth were over 10% lower with the rest in its lowest known form. RPBE's removal energies can be far below the others'. In one test each on Si, TiN and HfO₂, relaxing the slabs in RPBE at its own volume raised them by 1, 5 and 19% (up to 0.65 eV), which closed under a fifth of that difference. A second search, twice as hard and from another seed, ended over 0.05 eV a cell above or below the first in 3 of 78 plain overlayers, and in 33 of 76 rebuilt layers. Those 33 differed by a median 3% of the mean reaction energy (0.04 eV), and four by over 10%. On the same structures and one k-point, VASP differed from our DFT code by a mean 0.7% in both 173 reaction energies (0.01 eV) and 100 removal energies (0.03 eV). ", "lowest_structure_in_r²SCAN+rVV10": "The added atoms lie on the surface, and break none of its back bonds.", "reaction_energies_eV (negative is downhill)": [{"reaction": "Cl(surface) + HF(g) → F(surface) + HCl(g)", "mean_from_the_starting_surface": {"r²SCAN+rVV10": 0.35, "RPBE": 0.22, "rev-vdW-DF2": 0.37, "HSE06": 0.32}, "methods_on_its_sign": "they agree", "mean_from_6_to_9_in_the_cell": {"r²SCAN+rVV10": 0.36, "RPBE": 0.27, "rev-vdW-DF2": 0.39, "HSE06": 0.35}}, {"reaction": "Cl(surface) + 1/2 F₂(g) → F(surface) + 1/2 Cl₂(g)", "mean_from_the_starting_surface": {"r²SCAN+rVV10": -1.51, "RPBE": -1.58, "rev-vdW-DF2": -1.48, "HSE06": -1.61}, "methods_on_its_sign": "they agree"}], "taking_off_an_atom": {"about": "The energy to take one atom of the surface into the gas, alone or with ligands from within 5 Å. PET-MAD-S ranked up to 12 unlike atoms that have enough within that reach, mostly with only their own and the nearest others, and DFT relaxed what the easiest of those left behind. That had no further search, so each value is an upper bound on its reaction's energy in this cell. A lone atom was taken from a modified site. Bonds and moves are net changes, since a like atom can drop into the hole. Only these products were tried.", "from_this_surface": [{"leaves_as": "GeF(g)", "its_unpaired_electrons_in_r²SCAN+rVV10": 1, "energy_eV": {"r²SCAN+rVV10": 4.47, "RPBE": 2.77, "rev-vdW-DF2": 3.28, "HSE06": 4.38}, "methods_on_the_sign": "they agree", "bonds_cut": {"Ge–Ge": 3}, "its_ligands": "It had 1 of its 1 ligand already.", "atoms_tried": 2, "largest_move_of_the_rest_Å": 0.4, "doubts": ["Some of these results are doubtful; see the notes after them."], "notes_on_the_results": {"doubts": ["It has little or no gap in r²SCAN+rVV10, and the mesh was chosen for a slab with one."]}}, {"leaves_as": "GeF₂(g)", "its_unpaired_electrons_in_r²SCAN+rVV10": 0, "energy_eV": {"r²SCAN+rVV10": 3.03, "RPBE": 1.3, "rev-vdW-DF2": 1.76, "HSE06": 2.82}, "methods_on_the_sign": "they agree", "bonds_cut": {"Ge–Ge": 3, "Ge–F": 1}, "its_ligands": "It had 1 of its 2 ligands, and took 1 from other atoms.", "atoms_tried": 2, "largest_move_of_the_rest_Å": 0.54, "doubts": ["Some of these results are doubtful; see the notes after them."], "notes_on_the_results": {"doubts": ["It has little or no gap in r²SCAN+rVV10, and the mesh was chosen for a slab with one."]}}, {"leaves_as": "GeF₄(g)", "its_unpaired_electrons_in_r²SCAN+rVV10": 0, "energy_eV": {"r²SCAN+rVV10": 3.97, "RPBE": 2.21, "rev-vdW-DF2": 2.79, "HSE06": 3.69}, "methods_on_the_sign": "they agree", "bonds_cut": {"Ge–Ge": 3, "Ge–F": 3}, "its_ligands": "It had 1 of its 4 ligands, and took 3 from other atoms.", "atoms_tried": 1, "largest_move_of_the_rest_Å": 0.6, "doubts": ["Some of these results are doubtful; see the notes after them."], "notes_on_the_results": {"doubts": ["It has little or no gap in r²SCAN+rVV10, and the mesh was chosen for a slab with one."]}}], "from_the_starting_surface": [{"leaves_as": "GeCl(g)", "its_unpaired_electrons_in_r²SCAN+rVV10": 1, "energy_eV": {"r²SCAN+rVV10": 4.72, "RPBE": 2.79, "rev-vdW-DF2": 3.57, "HSE06": 4.5}, "methods_on_the_sign": "they agree", "bonds_cut": {"Ge–Ge": 3}, "its_ligands": "It had 1 of its 1 ligand already.", "atoms_tried": 1, "largest_move_of_the_rest_Å": 0.38, "doubts": ["Some of these results are doubtful; see the notes after them."], "notes_on_the_results": {"doubts": ["It has little or no gap in r²SCAN+rVV10, and the mesh was chosen for a slab with one."]}}]}, "the_modified_layer": {"about": "All in r²SCAN+rVV10, as means over each group. For the surface's own atoms, two numbers are the values before and after the modification. Bonds are judged by distance. A back bond joins two of the starting surface's atoms, other than H and terminal groups, and counts as broken once it's 25% longer or another atom has gone into it. ICOHP (more negative for a stronger covalent bond, and not a bond energy) and the bond order ICOBI come from our DFT code's own, still provisional projection, and compare only between bonds of the same elements. Bader's charges are left out where their basins are in doubt. Löwdin's depend on the projection, and show only trends.", "added_atoms": [{"atoms": "9 F, bonded to 1 Ge", "height_over_those_Å": 1.73, "Bader_charge_e": -0.69, "Löwdin_charge_e": -0.45, "F–Ge": {"length_Å": 1.735, "ICOHP_eV": -7.09, "ICOBI": 0.7}}], "lowest_and_highest_added_atom_over_the_starting_top_Å": [-0.46, -0.46], "mean_distance_to_the_nearest_like_added_atom_Å": {"F": 4.0}, "the_surface's_atoms": [{"atoms": "9 Ge, bonded to 1 F of the added atoms", "rise_Å": -0.03, "Bader_charge_e": [0.52, 0.74], "change_of_Löwdin_charge_e": 0.31, "back_bonds_an_atom": {"before": 3.0, "kept": 3.0}, "kept_back_bonds": {"to": "Ge", "length_Å": [2.436, 2.426], "ICOHP_eV": [-5.28, -5.45], "ICOBI": [0.861, 0.862]}}], "broken_back_bonds_in_the_cell": 0}, "levels_eV": {"about": "The edges are the highest filled and lowest empty levels on the mesh, from the vacuum over the top face. The whole slab's are often states of its untreated back, so the upper half's take only levels with a third or more of their weight above about the starting slab's middle, and can jump by 1 eV or more as a level crosses that share. They are a thin slab's, which may be surface states, and aren't the bulk's ionisation energy or electron affinity.", "edges": {"r²SCAN+rVV10": {"before": {"whole_slab": [-6.13, -5.42], "upper_half": [-6.13, -5.42]}, "after": {"whole_slab": [-7.24, -6.56], "upper_half": [-7.24, -6.56]}}, "HSE06": {"before": {"whole_slab": [-6.38, -5.29], "upper_half": [-6.38, -5.29]}, "after": {"whole_slab": [-7.56, -6.49], "upper_half": [-7.56, -6.49]}}}, "rise_of_the_vacuum_level_over_the_held_atoms'_potential": {"r²SCAN+rVV10": 1.12, "RPBE": 1.05, "rev-vdW-DF2": 1.11, "HSE06": 1.19}}, "other_structures": {"others_that_r²SCAN+rVV10_relaxed_to_within_0.01_to_0.2_eV_a_cell": 0, "some_with_other_sites_or_bonds (which needn't be the next lowest)": [{"r²SCAN+rVV10_energy_above_this_one_eV_a_cell": 0.52, "added_atoms": "9 F bonded to 1 Ge. Broken bonds of the surface's own: 9. New ones: 9."}]}, "structure": {"about": "Relaxed in r²SCAN+rVV10, in Cartesian Å, and without its 45 deepest atoms.", "cell": [[12.0, 0.0, 0.0], [-6.0, 10.392, 0.0], [0.0, 0.0, 30.0]], "added": ["F 4.00 0.00 12.54", "F -2.00 3.46 12.54", "F 6.00 3.46 12.54", "F 0.00 6.93 12.54", "F 8.00 0.00 12.54", "F 0.00 0.00 12.54", "F 4.00 6.93 12.54", "F 2.00 3.46 12.54", "F -4.00 6.93 12.54"], "others": ["Ge 4.00 6.93 10.80", "Ge 2.00 10.39 10.80", "Ge 6.00 3.46 10.80", "Ge -4.00 6.93 10.80", "Ge -6.00 10.39 10.80", "Ge -2.00 3.46 10.80", "Ge 0.00 6.93 10.80", "Ge 2.00 3.46 10.80", "Ge -2.00 10.39 10.80", "Ge 4.00 4.62 10.06", "Ge 0.00 4.62 10.06", "Ge 2.00 8.08 10.06", "Ge 6.00 1.15 10.06", "Ge 6.00 8.08 10.06", "Ge 10.00 1.15 10.06", "Ge 8.00 4.62 10.06", "Ge -2.00 8.08 10.06", "Ge 2.00 1.15 10.06"]}, "beyond_DFT": {"method": "The RPA is exact exchange and the random-phase approximation's correlation on PBEsol's orbitals, in our DFT code, as single points without spin on the r²SCAN+rVV10 structures, and rSE adds renormalised single excitations. The slabs have one shifted k-point, or 2×2 where that needed a large correction, and 10 Å or more of vacuum, and the response a cutoff of 200 eV, with our DFT code's own corrections for the mesh and that cutoff. A 2×2 mesh moved three such energies by at most 2%, and six with large corrections by 1 to 22% (about 0.02 eV at most). 400 eV moved three on Si(100) by about 1%. These values haven't been checked against measurements.", "k_mesh": "1×1", "reaction": "Cl(surface) + HF(g) → F(surface) + HCl(g)", "mean_from_the_starting_surface_eV": {"RPA": 0.39, "RPA+rSE": 0.23}}, "run_times": ["r²SCAN+rVV10 relaxation of the starting surface in our DFT code, with other functionals' single points (72 atoms): 1,646 s on 16 vCPUs (AMD EPYC 9755).", "r²SCAN+rVV10 relaxations of a gas in our DFT code, with other functionals' single points, 8 runs (2 to 5 atoms): 71 to 1,851 s each on 8 vCPUs (AMD EPYC).", "relaxations with the treatment undone, on the learned potential PET-MAD-S (1.6): 56 s on 16 vCPUs (AMD EPYC 9755).", "r²SCAN+rVV10 relaxations of the surfaces that products leave behind, in our DFT code, with other functionals' single points (70 atoms): 3,353 s on 16 vCPUs (AMD EPYC).", "HSE06 single points in our DFT code, from r²SCAN+rVV10's states, 2 runs (67 to 70 atoms): 119 to 234 s each on one H100.", "basin hopping on the learned potentials PET-MAD-XS and PET-MAD-S (1.6), 2 runs (72 atoms): 1,332 to 1,594 s each on 16 vCPUs (AMD EPYC).", "r²SCAN+rVV10 relaxations of a coverage's candidates in our DFT code, with other functionals' single points (72 atoms): 2,510 s on 16 vCPUs (AMD EPYC).", "relaxations with a learned potential, and not DFT, 2 runs (72 atoms): 1 s each on one shared H100.", "r²SCAN+rVV10 relaxations of the surfaces that products leave behind, in our DFT code, with other functionals' single points (70 atoms): 16,891 s on 32 vCPUs (Intel Xeon Platinum 8375C).", "a look for atoms to remove, on the learned potential PET-MAD-S (1.6): 20 s on 32 vCPUs (AMD EPYC 9755).", "the RPA on PBEsol's orbitals, in our DFT code, 3 runs (2 to 72 atoms): 12 to 59 s each on one H100.", "the RPA on PBEsol's orbitals, in our DFT code (2 atoms): 10 s on one H200."]}